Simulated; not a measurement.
{"formula": "CaCo4Sn12", "space_group": "Im-3", "property": "Mössbauer parameters", "of": {"nucleus": "119Sn"}, "method": {"name": "r²SCAN", "program": "dft", "known_error": "In our tests its isomer shifts missed 27 measured ones by 0.12 mm/s on average, and its splittings were typically a quarter off, and too large for tin(II)."}, "notes": ["The parameters are for atoms at rest. Velocities are for the γ ray of 23.87 keV. The splitting has the sign of eQVzz, for the excited level's tabulated quadrupole moment Q of −132 mb (Stone, IAEA, INDC(NDS)-0833, 2021).", "The hyperfine field rests on the calculated magnetic order, leaves out its orbital and dipolar parts, and isn't given as a value. At Sb in Pd₂MnSb it was 15% too large (Phys. Rev. C 13, OSTI 7362589).", "The isomer shift is against CaSnO₃ or SnO₂, from the density at the nucleus by a straight line that is fitted to the measured shifts of 27 sites. How well it ranks similar crystals hasn't been tested.", "Spin–orbit coupling is left out, which can move the gradients at and beside Sn. In our tests it moved some heavy elements' by next to nothing, and Bi's in Bi₂Se₃ by over half.", "The gradients are those of the magnetic state, whose order, uneven filling of the orbitals or slight distortion can give a site a gradient or an asymmetry that the structure's symmetry forbids.", "A range runs over a site's atoms, which the magnetic state makes differ.", "The remaining notes are on the crystal's structure and ground state.", "r²SCAN puts the magnetic metals Cr, Fe and Co too low in energy beside many of their compounds, so one that has been made can seem unstable, most of all where that element is among its competing phases. r²SCAN puts grey tin, the reference for Sn, about 0.1 eV per atom too far below white tin, the metal (against the real difference in Mehl et al., arXiv:2010.07168). So a metal's formation energy can be about 0.1 eV too high for each Sn atom, as our fit to measured intermetallics also finds, with a wide scatter. That changes its energy above the hull only where elemental Sn is a competing phase.", "r²SCAN can give a metal moments that are too large, or that the real one lacks, and can choose the wrong order."], "caution": "The crystal's structure or ground state is in some doubt; see the notes after the results.", "values": {"sites": {"Sn": {"isomer_shift_mm_per_s": 2.27, "quadrupole_splitting_mm_per_s": 1.83, "Vzz_1e21_V_per_m2": -21.7, "asymmetry": {"from": 0.29, "to": 0.34}, "Vzz_axis": "along ⟨100⟩", "contact_hyperfine_field_T": null}}}, "structure": {"cell": {"a": 9.189}, "sites": [["Ca", "2a", 0, 0, 0], ["Co", "8c", 0.25, 0.25, 0.25], ["Sn", "24g", 0, 0.1699, 0.3316]], "relaxed_in": "r²SCAN", "starting_structure": "a calculated one from the Alexandria database"}, "ground_state": {"method": "r²SCAN", "program": "dft", "energy_above_hull_meV_per_atom": 141, "magnetic_order": "antiferromagnetic", "kind_of_order_is_decided_in_this_method": false}, "notes_on_the_results": {"notes": ["At Sn the calculation gives a contact hyperfine field of size 0.0 to 3.9 T.", "By Löwdin's projections, Sn's valence shell holds 1.55 s and 2.56 p electrons, of which the p orbital along the axis of Vzz holds 0.97 electrons, and the two across it 0.80 each on average. These counts move charge from anions to cations, so they compare only between sites with like neighbours, and to about 0.03 electron. In our tests an imbalance of under 0.2 electron followed the gradient poorly. In a few test crystals an s electron was worth about +3.6 mm/s of shift, and a p electron −0.4.", "The remaining notes are on the crystal's structure and ground state.", "The magnetic order is undecided, since the lowest states are too close to rank with confidence."]}, "run_times": {"this_property": ["r²SCAN single point with electric field gradients, 2 runs (34 atoms, spin-polarised): 3.4 min (128 k-points) and 3.4 min (5×5×5 k-mesh) on 16 vCPUs (Intel Xeon).", "r²SCAN single point (34 atoms, 128 k-points, spin-polarised): 3.5 min on 16 vCPUs (Intel Xeon).", "Together these used 2.7 vCPU-hours."]}}